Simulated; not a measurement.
{"material": "amorphous SiO₂/largely crystalline HfO₂ with an oxide layer of 75% B and 25% Li", "family": "dipole layers between amorphous silica and largely crystalline hafnia", "design": {"dopant": "Li", "codopant": "B", "share": 75}, "added_cations_1e14_per_cm2": {"B": 5.44, "Li": 1.81}, "method": "Learned potentials made this structure. NEP89 quenched the two films, and PET-MAD relaxed them, and then, with every mass set to 25 u, melted the middle of the stack at 5000 K, held it at 3200 K for 4.5 ps, cooled it to 1400 K in 9 ps and then to 100 K, and relaxed it. r²SCAN at 500 eV (PAW, Γ point, dipole correction) then relaxed it for up to 12 steps, towards 0.12 eV/Å. Atoms tagged 0 stayed where the potentials put them, and those tagged 2 moved as one body. The undoped stacks' and crystalline oxides' values were calculated beforehand in the DFT code, with the same PAW files. A threshold shift is the vacuum step of a blank, which is the same stack with a layer of HfO₂, less this stack's.", "check_against_measurements": "This method missed its check: for six elements, differences between mean shifts were 0.32 V off, where 0.25 was allowed and predicting no change gives 0.44. That supports a large change's direction, and not its size. The other quantities are unchecked. No measured shift was compared for B. No measured shift was compared for Li.", "limits": "There is no silicon channel, gate metal or fixed charge, and the layer was put at the interface by hand. The potentials have no explicit long-range electrostatics. PET-MAD's energies favour large dipoles more than r²SCAN's do, so it probably exaggerates differences between layers. The slab's free faces can set its gap. The melt's height is fixed by an assumed volume for each oxide, which the added thickness mostly repeats.", "note": "This is one small glass. Its step scatters from glass to glass by 0.6 to 1.2 V, depending on the layer, so only the mean of many is a prediction. A state's shares are as the DFT code divides it among the atoms, and another division would give other shares.", "zero_of_the_shifts": "The blank only adds HfO₂ to HfO₂, which should shift nothing, yet its vacuum step lies 0.26 ± 0.05 V from that of the stack with no layer, for an unknown cause. So the zero of these shifts is unsure by about that much, and those from the blank were mostly more negative than the measured ones.", "threshold_shift_of_all_cells_V": {"mean": -0.619, "standard_error": 0.096, "cells": 128, "mean_from_the_stack_with_no_layer": -0.355}, "r2SCAN": {"vacuum_step_hafnia_less_silica_eV": -3.706, "slab_gap_eV": 0.903, "highest_filled_state_shares": {"O": 0.94, "Si": 0.06, "Hf": 0.0, "B": 0.0, "Li": 0.0}, "lowest_empty_state_shares": {"O": 0.4, "Si": 0.0, "Hf": 0.6, "B": 0.0, "Li": 0.0}, "threshold_shift_V": 2.958, "largest_force_left_eV_per_angstrom": 0.454, "dopants": {"B": {"effective_coordination_number": 2.93, "oxygen_bond_angstrom": 1.368, "share_of_its_oxygens_on_Si": 0.0, "share_of_its_oxygens_on_Hf": 0.94}, "Li": {"effective_coordination_number": 3.0, "oxygen_bond_angstrom": 2.005, "share_of_its_oxygens_on_Si": 0.14, "share_of_its_oxygens_on_Hf": 0.71}}, "Si_O_Si_bridges": 47, "oxygens_on_one_Si": 2, "O_O_bonds": 0}, "structure_from_the_learned_potentials": {"cell_angstrom": [10.5, 10.5, 28.0], "elements": "O Si Si O Si Si O O O O O O O O Si Si O Si O O Si O Si O O O O O O O O O Si Si Si Si O Si O O O O O O O O O Si Si Si O O Si O Si Si Si O O Si O Si O O O O O O O O Si O O O O Hf O Hf Hf O O Hf O O Hf O O O O O O O O O Hf O O O O Hf Hf O Hf Hf Hf O O Hf O Hf O O Hf Hf Hf O Hf O Hf Hf O Hf O O O O O O O O O O O O Hf O O Hf O O Hf Hf O O O B Li O B O O B O B Li O O O O B O B", "tags": "001111010100100111101010100001111000001110011111100001000101111000001001212112212111211222221112121212211222212222211212111111122121111222211212111111111111111111", "positions_angstrom": [[3.792, 8.636, 7.524], [7.759, 6.128, 5.791], [9.843, 1.127, 9.279], [5.639, 9.428, 12.162], [0.08, 8.674, 8.809], [1.728, 8.905, 11.468], [2.529, 9.743, 5.595], [4.034, 5.272, 9.724], [0.84, 8.974, 7.398], [9.655, 7.353, 8.847], [9.82, 1.981, 7.927], [0.315, 0.647, 5.907], [1.086, 8.48, 10.068], [5.934, 2.507, 5.501], [5.158, 8.145, 8.265], [5.879, 0.503, 11.742], [8.077, 3.458, 11.71], [3.129, 1.978, 8.417], [4.636, 1.477, 12.17], [5.305, 6.587, 7.883], [0.832, 1.336, 11.812], [7.894, 6.068, 7.402], [4.726, 5.334, 11.179], [7.062, 10.428, 5.455], [6.498, 3.079, 9.564], [6.581, 5.103, 5.343], [7.075, 1.338, 7.653], [5.059, 8.904, 5.218], [7.426, 7.683, 5.382], [5.312, 8.276, 9.84], [3.303, 9.124, 11.231], [6.092, 0.569, 10.145], [7.393, 4.165, 10.398], [0.003, 4.905, 5.93], [1.467, 10.311, 6.68], [2.9, 5.617, 5.724], [6.392, 8.9, 7.523], [5.436, 4.038, 5.808], [4.043, 4.056, 11.948], [4.511, 6.833, 11.899], [8.594, 1.45, 10.25], [0.161, 3.307, 5.777], [8.515, 2.015, 5.604], [6.331, 5.227, 11.017], [1.122, 10.275, 12.065], [0.607, 1.56, 10.223], [2.612, 3.224, 7.631], [8.454, 1.892, 11.797], [6.078, 1.624, 8.895], [7.073, 1.446, 6.034], [10.377, 5.223, 7.529], [4.625, 1.343, 8.232], [3.629, 8.592, 5.888], [8.581, 4.942, 9.598], [6.535, 8.962, 5.884], [9.963, 1.967, 6.307], [4.356, 5.309, 8.148], [2.064, 2.258, 12.363], [9.2, 5.596, 5.209], [3.513, 2.53, 11.6], [3.208, 2.247, 10.058], [4.717, 8.375, 11.316], [9.736, 10.032, 9.062], [1.372, 5.433, 5.256], [4.016, 4.548, 5.137], [2.956, 5.472, 7.35], [5.168, 4.098, 7.424], [2.117, 0.875, 7.753], [9.885, 1.629, 12.588], [3.246, 7.139, 5.316], [9.157, 5.873, 8.382], [7.253, 1.031, 12.482], [4.305, 7.445, 22.863], [4.342, 3.712, 19.182], [0.808, 10.259, 22.818], [5.988, 10.483, 18.716], [0.674, 8.999, 19.221], [0.807, 3.639, 21.328], [4.308, 8.891, 21.341], [9.036, 1.858, 17.85], [6.059, 5.054, 20.846], [2.513, 4.797, 18.693], [7.8, 4.351, 19.095], [1.625, 7.786, 12.639], [4.306, 3.638, 21.33], [7.639, 10.442, 15.697], [7.035, 8.172, 15.36], [6.059, 10.304, 20.856], [0.806, 5.004, 22.803], [7.805, 10.258, 22.818], [7.809, 5.005, 22.803], [2.557, 5.053, 20.847], [4.049, 6.196, 18.532], [7.836, 9.756, 19.106], [2.496, 10.211, 18.769], [7.804, 2.201, 22.859], [9.668, 9.087, 14.044], [7.804, 7.445, 22.862], [3.376, 1.11, 16.038], [6.056, 6.3, 22.433], [4.537, 7.777, 17.433], [4.305, 2.199, 22.861], [0.807, 8.892, 21.343], [9.737, 0.197, 15.233], [4.221, 2.352, 17.353], [2.558, 2.524, 21.046], [9.557, 7.778, 21.052], [7.807, 8.892, 21.342], [9.556, 10.304, 20.862], [5.928, 5.032, 18.7], [6.056, 7.778, 21.05], [2.556, 10.305, 20.859], [9.556, 6.299, 22.433], [9.555, 1.057, 22.442], [2.556, 6.3, 22.433], [9.944, 9.678, 16.99], [9.719, 5.01, 18.648], [0.807, 2.201, 22.858], [9.704, 0.224, 18.751], [6.056, 1.053, 22.44], [5.597, 3.99, 16.918], [7.899, 6.558, 15.982], [3.011, 9.657, 14.692], [4.458, 9.001, 19.145], [1.082, 6.179, 18.289], [6.114, 1.581, 17.604], [4.007, 1.005, 18.817], [9.556, 2.526, 21.048], [4.311, 10.257, 22.815], [9.276, 6.747, 14.563], [4.308, 5.004, 22.804], [2.734, 3.761, 17.038], [6.353, 6.635, 17.559], [0.681, 7.818, 15.39], [0.533, 7.925, 17.494], [9.558, 5.053, 20.846], [6.055, 2.525, 21.047], [7.806, 3.64, 21.329], [2.557, 7.779, 21.051], [0.776, 3.846, 19.268], [2.411, 7.805, 14.41], [2.557, 1.055, 22.441], [2.536, 8.612, 17.35], [0.807, 7.445, 22.862], [4.152, 7.022, 15.508], [3.818, 5.737, 14.998], [1.869, 4.016, 15.36], [5.833, 9.388, 16.946], [9.968, 7.885, 14.541], [4.71, 4.725, 14.882], [1.071, 0.976, 18.573], [9.367, 2.686, 16.78], [7.052, 4.915, 15.313], [2.53, 0.31, 15.285], [7.382, 1.65, 16.304], [9.195, 2.151, 15.533], [1.189, 0.599, 15.193], [2.545, 5.673, 14.565], [9.713, 3.992, 16.953], [6.865, 9.377, 15.948], [9.244, 6.76, 17.54], [5.82, 4.558, 15.678]]}, "structure_after_r2SCAN": {"cell_angstrom": [10.5, 10.5, 28.0], "elements": "O Si Si O Si Si O O O O O O O O Si Si O Si O O Si O Si O O O O O O O O O Si Si Si Si O Si O O O O O O O O O Si Si Si O O Si O Si Si Si O O Si O Si O O O O O O O O Si O O O O Hf O Hf Hf O O Hf O O Hf O O O O O O O O O Hf O O O O Hf Hf O Hf Hf Hf O O Hf O Hf O O Hf Hf Hf O Hf O Hf Hf O Hf O O O O O O O O O O O O Hf O O Hf O O Hf Hf O O O B Li O B O O B O B Li O O O O B O B", "tags": "001111010100100111101010100001111000001110011111100001000101111000001001212112212111211222221112121212211222212222211212111111122121111222211212111111111111111111", "positions_angstrom": [[3.792, 8.636, 7.524], [7.759, 6.128, 5.791], [9.867, 1.126, 9.276], [5.692, 9.323, 12.168], [0.108, 8.657, 8.784], [1.699, 8.805, 11.365], [2.529, 9.743, 5.595], [4.096, 5.436, 9.736], [0.84, 8.974, 7.398], [9.665, 7.349, 8.881], [9.82, 1.981, 7.927], [0.315, 0.647, 5.907], [1.289, 8.485, 9.874], [5.934, 2.507, 5.501], [5.158, 8.145, 8.265], [5.92, 0.4, 11.779], [8.112, 3.381, 11.716], [3.113, 1.856, 8.654], [4.756, 1.391, 12.412], [5.305, 6.587, 7.883], [0.856, 1.255, 11.798], [7.894, 6.068, 7.402], [4.744, 5.231, 11.158], [7.062, 10.428, 5.455], [6.516, 3.055, 9.573], [6.581, 5.103, 5.343], [7.075, 1.338, 7.653], [5.059, 8.904, 5.218], [7.426, 7.683, 5.382], [5.192, 8.278, 9.861], [3.285, 8.928, 11.549], [6.08, 0.588, 10.194], [7.421, 4.122, 10.408], [0.003, 4.905, 5.93], [1.467, 10.311, 6.68], [2.9, 5.617, 5.724], [6.392, 8.9, 7.523], [5.436, 4.038, 5.808], [4.041, 3.854, 11.757], [4.548, 6.694, 11.979], [8.586, 1.395, 10.229], [0.161, 3.307, 5.777], [8.515, 2.015, 5.604], [6.355, 5.131, 11.093], [1.077, 10.175, 11.95], [0.58, 1.634, 10.259], [2.816, 3.367, 8.61], [8.477, 1.819, 11.771], [6.069, 1.613, 8.892], [7.073, 1.446, 6.034], [10.377, 5.223, 7.529], [4.625, 1.343, 8.232], [3.629, 8.592, 5.888], [8.583, 4.931, 9.604], [6.535, 8.962, 5.884], [9.963, 1.967, 6.307], [4.356, 5.309, 8.148], [2.076, 2.142, 12.506], [9.2, 5.596, 5.209], [3.56, 2.28, 11.665], [3.228, 1.445, 10.328], [4.727, 8.243, 11.386], [9.803, 10.022, 9.123], [1.372, 5.433, 5.256], [4.016, 4.548, 5.137], [2.956, 5.472, 7.35], [5.168, 4.098, 7.424], [2.117, 0.875, 7.753], [9.885, 1.487, 12.596], [3.246, 7.139, 5.316], [9.157, 5.873, 8.382], [7.351, 0.875, 12.51], [3.796, 7.085, 22.366], [3.824, 3.303, 18.703], [0.298, 9.899, 22.321], [5.499, 10.042, 18.194], [0.186, 8.624, 18.717], [0.298, 3.279, 20.831], [3.798, 8.531, 20.844], [8.493, 1.503, 17.484], [5.55, 4.694, 20.35], [1.974, 4.398, 18.15], [7.285, 3.949, 18.679], [1.248, 7.572, 12.327], [3.797, 3.278, 20.833], [7.136, 9.925, 15.178], [6.547, 7.644, 14.871], [5.55, 9.944, 20.36], [0.297, 4.644, 22.306], [7.295, 9.898, 22.321], [7.3, 4.646, 22.306], [2.048, 4.693, 20.35], [3.558, 5.768, 18.091], [7.33, 9.323, 18.649], [2.031, 9.904, 18.174], [7.295, 1.841, 22.362], [9.206, 8.684, 13.566], [7.295, 7.085, 22.365], [2.594, 0.336, 16.269], [5.546, 5.941, 21.936], [4.032, 7.334, 16.978], [3.795, 1.839, 22.364], [0.298, 8.532, 20.846], [9.181, -0.149, 14.665], [3.732, 1.933, 17.07], [2.048, 2.164, 20.549], [9.048, 7.418, 20.555], [7.297, 8.532, 20.845], [9.046, 9.944, 20.365], [5.438, 4.636, 18.215], [5.546, 7.418, 20.553], [2.047, 9.945, 20.362], [9.046, 5.939, 21.936], [9.046, 0.697, 21.945], [2.047, 5.94, 21.936], [9.452, 9.349, 16.479], [9.191, 4.637, 18.152], [0.297, 1.841, 22.361], [9.207, -0.153, 18.259], [5.547, 0.693, 21.943], [5.147, 3.524, 16.491], [7.432, 6.041, 15.455], [2.501, 9.295, 14.452], [3.96, 8.616, 18.635], [0.566, 5.761, 17.73], [5.539, 1.05, 16.918], [3.628, 0.641, 18.579], [9.046, 2.166, 20.551], [3.801, 9.897, 22.318], [8.808, 6.328, 14.072], [3.798, 4.644, 22.307], [2.254, 3.289, 16.544], [5.876, 6.185, 17.084], [0.18, 7.414, 14.936], [-0.012, 7.55, 17.014], [9.048, 4.693, 20.349], [5.545, 2.165, 20.55], [7.296, 3.28, 20.832], [2.048, 7.419, 20.554], [0.249, 3.475, 18.757], [1.97, 7.424, 14.078], [2.047, 0.695, 21.944], [2.024, 8.104, 16.882], [0.297, 7.085, 22.365], [3.696, 6.521, 15.096], [3.28, 5.279, 14.561], [1.735, 3.358, 14.445], [5.367, 8.883, 16.46], [9.494, 7.478, 14.064], [4.066, 4.173, 14.532], [0.545, 0.62, 18.294], [8.636, 2.303, 16.363], [6.416, 4.504, 14.748], [1.898, -0.2, 15.147], [6.617, 1.17, 15.375], [8.475, 1.728, 15.139], [0.649, 0.246, 14.885], [2.029, 5.283, 14.084], [8.89, 3.652, 16.474], [6.385, 8.852, 15.452], [8.715, 6.386, 17.065], [5.253, 4.086, 15.231]]}, "run_times": ["melt and quench of 2 cells with the learned potential PET-MAD, 64 runs (162 atoms): 2,270 to 5,914 s each on 4 vCPUs (AMD EPYC, Intel Xeon).", "r²SCAN relaxation, 128 runs (162 atoms): 100 to 643 s each on 16 vCPUs (AMD EPYC, Intel Xeon).", "HSE06 single point, 4 runs (162 atoms): 391 to 588 s each on 16 vCPUs (AMD EPYC)."]}